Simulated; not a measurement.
{"title": "H₂O breaking the Si–Ge back bond of (*Ge)₂Si(OH)₂, on Si₀.₅Ge₀.₅(100)-(2×1), with one H on each dimer atom (after 1 H₂O), at site 4", "sort": "cleavage of a back bond", "process": "chemical etching, by neutral molecules or atoms in a vacuum, with no ions, light or solvent", "equation": "(*Ge)₂Si(OH)₂ + H₂O(g) → (*Ge)Si(OH)₃ + *GeH", "notation": "A star marks an atom that is bound to the rest of the solid, a dot a dangling bond, and (g) one molecule or atom in the gas.", "surface": "Si₀.₅Ge₀.₅(100)-(2×1), with one H on each dimer atom. On the reacting Si atom, OH took the place of H. The surface had already been through (*Ge)₂(*GeH)Si(OH) + H₂O(g) → (*Ge)₂Si(OH)₂ + *GeH₂. Each earlier step gave the lowest such product that a search found, whatever its barrier.", "molecules": ["H₂O, water"], "series": [{"series": "A molecule breaks one of a surface atom's bonds (the etchant: H₂O; the surface: Si₀.₅Ge₀.₅(100)-(2×1), with one H on each dimer atom; the site: 4; the bond: to *Ge (a back bond); the atom's end groups: (OH)₂; the atom's bonds to the solid: 2; the earlier steps: 1 × H₂O)", "what_changes": "the proton's relay", "here": "none"}, {"series": "A molecule breaks one of a surface atom's bonds (the etchant: H₂O; the proton's relay: none; the atom's end groups: (OH)₂; the atom's bonds to the solid: 2; the earlier steps: 1 × H₂O; the kind of bond: one to the solid)", "what_changes": "the surface and its site, and where an atom has unlike bonds the one that breaks", "here": "Si₀.₅Ge₀.₅(100)-(2×1), with one H on each dimer atom; site 4; (*Ge)₂Si(OH)₂; bond to *Ge (a back bond)"}, {"series": "A molecule breaks one of a surface atom's bonds (the etchant: H₂O; the proton's relay: none; the surface: Si₀.₅Ge₀.₅(100)-(2×1), with one H on each dimer atom; the site: 4; the atom's end groups at first: (OH); the kind of bond: one to the solid; the earlier steps' gas: H₂O)", "what_changes": "the number of earlier steps on that atom, and where an atom has unlike bonds the one that breaks", "here": "1, (*Ge)₂Si(OH)₂, bond to *Ge (a back bond)"}], "method": {"slab": "The slab was cut from the bulk crystal, with 7 atomic layers and an H-capped back. The lowest 2 layers and their H are held. For this record DFT relaxed all but the 32 held atoms of the slab's 84 (Ge₂₈Si₂₈H₂₆O₂), in a periodic cell of 11.07 by 11.07 Å at 90° (1.22 nm²) that is 25 Å high. The cell's sides and the held atoms' places were set beforehand, with our DFT code, another plane-wave PAW code.", "dft": "Plane-wave PAW DFT in VASP 6.6.1, with a cutoff of 500 eV, a 2×2 mesh of k-points shifted from Γ by 0.5 and 0.5 of a step, Gaussian smearing of 0.01 eV and a dipole correction. Each gas is one molecule in a box, at the same cutoff. The PAW datasets are VASP's Ge_GW, Ge_d, H_GW, O_GW_new and Si, whose projectors are applied in real space on slabs. Of an element's two, the one with the d shell as valence is for its atoms in the bonds that the search named, those that leave, those bound to N, O or F before the step, and a gas's. Structures were converged on r²SCAN+rVV10's own forces, to 0.03 eV/Å unless a doubt says otherwise, by our optimiser, in which a learned potential only chooses the next point. Each energy is then a single point from a fresh start, with its total moment held at a whole number. Where a closed shell on a slab had orbitals that polarise easily, or a narrow gap, a start with opposed moments was tried too, and a triplet if that won, if the gap was narrow or, in r²SCAN+rVV10, if one atom had filled and empty levels close together. A molecule with a small gap was tried at other total moments. Other methods began from r²SCAN+rVV10's moments, and on a slab kept an open shell's total. The lowest state is given, and that search can miss a lower one. The values in HSE06-D3(BJ), rev-vdW-DF2 and RPBE are such single points on r²SCAN+rVV10's structures, and not those methods' own minima or saddles. RPBE has no dispersion term, so can put a state that dispersion binds, as it does a large adsorbed molecule, far too high. Short launches in RPBE start each run, seed its spins, and print the charges of r²SCAN+rVV10's orbitals, which they then hold still. Their energies and forces, of which VASP can warn, aren't used. HSE06's exact exchange is on VASP's coarser grid (PRECFOCK = Fast), which by an estimate puts about 1% of such cases off by 0.02 to 0.05 eV, or over 10% of a small value.", "search": "Paths were searched with the potential PET-MAD (PET-MAD-S 1.6, learned from r²SCAN without spin), with D3(BJ) added. From 2 choices of reacting atoms it relaxed 112 poses with the bonds half made, tried to climb from 16 of them to saddles, and drove the bonds from 10 other starts, and found 13 paths, repeats included. 6 of the lowest paths were then tried in DFT. The record gives one that runs downhill from the gas if there is one, and otherwise the lowest, preferring those without side reactions. Each saddle has a negative curvature in DFT, and was followed down on both sides. A lower path, or another reaction altogether, may exist. Any barrier between the gas and the path's start wasn't searched for in DFT. Beside those counts, a second search from 38 new starts, with another learned potential, offered DFT two further paths. The path that is given came from it. The lowest product was also sought by a second search, from new starts.", "clusters": "A value “on a cluster” is the slab's in HSE06-D3(BJ), plus the named method's less HSE06-D3(BJ)'s on H16Ge3O3Si3, which is cut from each structure around the reacting atoms, with H on its 11 cut bonds. A gas is its own cluster. Those runs are PySCF's, all-electron and scalar-relativistic (X2C), with density fitting and no counterpoise correction. The functionals are in x2c-TZVPPall with added diffuse functions, and the VV10 and rVV10 terms are evaluated on densities that were converged without them. Whatever the cluster leaves out, such as most of a molecule's binding by dispersion, stays the hybrid's. As a test of the cut, the change from r²SCAN+rVV10 to HSE06-D3(BJ) in the barrier differs by 0.02 eV between cluster and slab, or 2% of that value. In six steps of deposition, ωB97M-V's values on a cluster lay a mean 0.07 eV (6%) from its values on the whole slab in our DFT code, mostly binding more, and 0.19 eV (25%) for one adsorption.", "zero_point_terms": "They are harmonic, from the vibrations of 14 atoms at and around the reacting bonds, with all the others held. DFT's are from central differences of 0.03 Å, which soften the turning of an X–H, so that a free H₂'s or HF's reads up to about 200i cm⁻¹. "}, "known_errors": ["Where 17 saddles from the same search were set against experiments, mostly for small molecules on silicon and metals, r²SCAN+rVV10's energy from the gas was off by 0.38 eV on average (70% of their mean size), and too low in 16. Against seven measured activation energies of eliminations from silanes, halodisilanes and germanes in the gas, r²SCAN+rVV10 with zero-point terms was off by 0.18 eV on average (8%), and missed our mark on the changes between like reactions (0.28 eV off, or about 100% of their mean size). On those molecules ωB97M-V (7%) and CCSD(T) (5%) met our marks. The highest step of one atom's removal didn't predict the measured activation energies of eight whole etches of Si and SiO₂, and missed our mark. Three of those, all by halogens or their atoms, had a stage for which no path to a stable product was found, and the other five were off by 0.8 eV on average (about 80%). These checks, and any counts of repeated searches, are from calculations in our DFT code, another code. The quickest 26 of 28 steps that were searched afresh in both codes had the same sort of outcome, though in one a search found only a part of the path. Their r²SCAN+rVV10 barriers and other energies differed by a mean 0.018 eV (under 2%), and by at most 0.05 eV but for two reaction energies (0.13 and 0.28 eV), whose searches probably found different products. The other 2 weren't compared.", "In a random 44 steps with a whole barrier, a harder search from another seed moved that by a mean 0.04 eV (3%), and lowered no highest saddle by over 0.05 eV, but in two it found only a barrier 0.3 or 0.5 eV (5 or 48%) higher. Of eight with a partial or stray path, it lowered one by 1.05 eV (75% of those barriers' mean). Of 11 with no barrier, it gave a saddle in one. ", "Energies are electronic ones, extrapolated to no smearing, with no zero-point, thermal or entropy terms and no spin–orbit coupling. They hold for this slab and coverage, and the slab's size wasn't varied for this case.", "A surface that earlier steps prepared may not be in its lowest form. "], "doubts": ["The alloy is one random arrangement, with each layer half Ge and every dimer Si–Ge, whereas Ge gathers at a real face."], "reacting_bonds": {"mechanism_searched": "The reacting Si atom gains OH, and the Ge atom from which it parts gains H.", "site_and_mechanism": "directly", "bonds_to_form": ["Si53–O85", "Ge45–H86"], "bonds_to_break": ["O85–H86", "Si53–Ge45"]}, "outcome": "One saddle was found on the path.", "values": [{"quantity": "barrier", "definition": "The energy of the saddle less that of the adsorbed complex. The path itself starts 0.24 eV above the latter, and no barrier between those two was calculated.", "eV": {"r²SCAN+rVV10": 1.11, "HSE06-D3(BJ)": 1.15, "rev-vdW-DF2": 1.08, "RPBE": 1.28, "ωB97M-V on a cluster": 1.15}, "agreement": "The slab's 3 methods with dispersion span 0.07 eV, or 6% of r²SCAN+rVV10's value.", "zero_point_term_to_add_eV": {"r²SCAN+rVV10": -0.02}}, {"quantity": "saddle's energy from the gas", "definition": "The energy of the saddle less that of the reactants apart. It's negative where the saddle lies below the gas's level.", "eV": {"r²SCAN+rVV10": 0.6, "HSE06-D3(BJ)": 0.69, "rev-vdW-DF2": 0.6, "RPBE": 1.06, "ωB97M-V on a cluster": 0.71}, "agreement": "The slab's 3 methods with dispersion agree on the sign, and span 0.09 eV, or 15% of r²SCAN+rVV10's value. RPBE, without dispersion, has the same sign as r²SCAN+rVV10.", "zero_point_term_to_add_eV": {"r²SCAN+rVV10": 0.08}}, {"quantity": "reverse barrier", "definition": "The energy of the saddle less that of the path's end.", "eV": {"r²SCAN+rVV10": 1.37, "HSE06-D3(BJ)": 1.3, "rev-vdW-DF2": 1.23, "RPBE": 1.29, "ωB97M-V on a cluster": 1.49}, "agreement": "The slab's 3 methods with dispersion span 0.14 eV, or 10% of r²SCAN+rVV10's value.", "zero_point_term_to_add_eV": {"r²SCAN+rVV10": 0.07}}, {"quantity": "adsorption energy", "definition": "The energy of the adsorbed complex less that of the reactants apart. It's negative where the gas binds, before it reacts. Only places near the reacting sites were searched.", "eV": {"r²SCAN+rVV10": -0.51, "HSE06-D3(BJ)": -0.47, "rev-vdW-DF2": -0.48, "RPBE": -0.21, "ωB97M-V on a cluster": -0.45}, "agreement": "The slab's 3 methods with dispersion agree on the sign, and span 0.04 eV, or 8% of r²SCAN+rVV10's value. RPBE, without dispersion, has the same sign as r²SCAN+rVV10.", "zero_point_term_to_add_eV": {"r²SCAN+rVV10": 0.11}}, {"quantity": "reaction energy", "definition": "The energy of the path's end less that of the reactants apart. It's negative where the step releases energy. The product is the minimum in which this path ends, and may not be the lowest.", "eV": {"r²SCAN+rVV10": -0.77, "HSE06-D3(BJ)": -0.61, "rev-vdW-DF2": -0.63, "RPBE": -0.23, "ωB97M-V on a cluster": -0.79}, "agreement": "The slab's 3 methods with dispersion agree on the sign, and span 0.16 eV, or 21% of r²SCAN+rVV10's value. RPBE, without dispersion, has the same sign as r²SCAN+rVV10.", "zero_point_term_to_add_eV": {"r²SCAN+rVV10": 0.02}}], "rate_constants": {"about": "log₁₀ of rates in s⁻¹ over one saddle at one site, by harmonic transition-state theory. Each takes its method's energies, and r²SCAN+rVV10's quantum vibrations of the atoms that the zero-point terms cover, with those under 50 cm⁻¹ raised to that. The spread is that of the methods with dispersion. It isn't the whole error, since tunnelling, other paths, anharmonic motion and the other atoms' entropy are left out. None is given where a barrier is too low for the theory, or from a molecule that the method binds by under 3kT. They haven't been checked against measurements, and aren't rates of growth or etching.", "tables": [{"of": "From the gas over the saddle. It's for a free site and an ideal gas at 1 Torr, and holds while adsorbed molecules mostly desorb again. None is given where they would mostly fill the site.", "rates": [{"celsius": 25, "log10_per_second": {"r²SCAN+rVV10": -9.3, "HSE06-D3(BJ)": -10.7, "rev-vdW-DF2": -9.2, "RPBE": -17.1, "ωB97M-V on a cluster": -11.1}, "spread_in_decades": 1.9}, {"celsius": 250, "log10_per_second": {"r²SCAN+rVV10": -4.6, "HSE06-D3(BJ)": -5.4, "rev-vdW-DF2": -4.6, "RPBE": -9.0, "ωB97M-V on a cluster": -5.6}, "spread_in_decades": 1.0}, {"celsius": 600, "log10_per_second": {"r²SCAN+rVV10": -2.0, "HSE06-D3(BJ)": -2.5, "rev-vdW-DF2": -2.0, "RPBE": -4.7, "ωB97M-V on a cluster": -2.6}, "spread_in_decades": 0.6}]}, {"of": "From the adsorbed complex over the saddle. The molecule can desorb instead, so this doesn't rank gases by how readily they react.", "rates": [{"celsius": 25, "log10_per_second": {"r²SCAN+rVV10": -6.4, "HSE06-D3(BJ)": -7.0, "rev-vdW-DF2": -5.8, "RPBE": -9.2, "ωB97M-V on a cluster": -7.1}, "spread_in_decades": 1.3}, {"celsius": 250, "log10_per_second": {"r²SCAN+rVV10": 1.4, "HSE06-D3(BJ)": 1.1, "rev-vdW-DF2": 1.8, "RPBE": null, "ωB97M-V on a cluster": 1.0}, "spread_in_decades": 0.8}, {"celsius": 600, "log10_per_second": {"r²SCAN+rVV10": 5.6, "HSE06-D3(BJ)": 5.4, "rev-vdW-DF2": 5.8, "RPBE": null, "ωB97M-V on a cluster": 5.3}, "spread_in_decades": 0.5}]}, {"of": "Backwards from the path's end over the saddle.", "rates": [{"celsius": 25, "log10_per_second": {"r²SCAN+rVV10": -11.8, "HSE06-D3(BJ)": -10.6, "rev-vdW-DF2": -9.4, "RPBE": -10.5, "ωB97M-V on a cluster": -13.8}, "spread_in_decades": 4.4}, {"celsius": 250, "log10_per_second": {"r²SCAN+rVV10": -1.3, "HSE06-D3(BJ)": -0.6, "rev-vdW-DF2": 0.1, "RPBE": -0.6, "ωB97M-V on a cluster": -2.5}, "spread_in_decades": 2.6}, {"celsius": 600, "log10_per_second": {"r²SCAN+rVV10": 4.2, "HSE06-D3(BJ)": 4.7, "rev-vdW-DF2": 5.1, "RPBE": 4.7, "ωB97M-V on a cluster": 3.5}, "spread_in_decades": 1.6}]}]}, "notes": ["A separate search over sites and conformers found no product of this equation alone that lies more than 0.05 eV below this path's."], "states": {"about": "All of these are r²SCAN+rVV10's, unless a key names another method. An atom's number is its place in the cell, and a bonded neighbour is any atom within about 1.3 times the sum of the covalent radii, which at a saddle can be a mere contact. Energies count from the surface before the step, with any arriving gas far away. An imaginary wavenumber is from DFT's curvature along a direction that the optimiser's model gave, so its size is roughly a lower limit. Stiff vibrations are the harmonic ones above 1300 cm⁻¹, of the atoms around the reacting bonds alone. A slab's gap and edges are those of the whole thin slab at its k-points, surface states and underside included, so they aren't the material's own. Those points omit Γ, so they can overstate even the slab's gap, and serve only to compare states. Where a molecule has no bound empty level, its LUMO is a state of its box. The dipole is the whole cell's, and is positive where its positive end is on top. Bader's charges are left out where their basins were doubtful, and on a slab with covalent bonds between like atoms, where their signs can mislead. Hirshfeld's are on another scale, and are usually several times smaller. ", "in_order": [{"state": "the surface before the step", "is": "a minimum", "lengths_Å": {"Si53–Ge45": 2.38}, "stiff_vibrations_per_cm": [2083, 3649, 3803], "bonded_neighbours_Å": {"Ge45": "Si53 2.38, Si37 2.40, Si40 2.43, Ge52 2.45", "Si53": "O82 1.64, O80 1.65, Ge45 2.38, Ge46 2.39"}, "hirshfeld_charges_e": {"Ge45": -0.02, "Si53": 0.3}, "gap_eV": {"r²SCAN+rVV10": 1.66, "HSE06-D3(BJ)": 2.05}, "band_edges_from_the_vacuum_eV": {"r²SCAN+rVV10": {"highest_filled": -4.93, "lowest_empty": -3.27}, "HSE06-D3(BJ)": {"highest_filled": -5.15, "lowest_empty": -3.1}}, "dipole_e_Å": 0.06}, {"state": "the arriving gas", "is": "a molecule of H₂O", "lengths_Å": {"O85–H86": 0.96}, "stiff_vibrations_per_cm": [1629, 3778, 3882], "bonded_neighbours_Å": {"O85": "H86 0.96, H87 0.96", "H86": "O85 0.96"}, "hirshfeld_charges_e": {"O85": -0.31, "H86": 0.15}, "homo_lumo_gap_eV": {"r²SCAN+rVV10": 7.19, "HSE06-D3(BJ)": 7.95}}, {"state": "the adsorbed complex", "is": "a minimum off the path, the lowest that was found with the gas whole, which may lie at another site", "energy_eV": -0.51, "lengths_Å": {"O85–H86": 0.96, "O85–H81": 1.8, "H87–O82": 2.06}, "stiff_vibrations_per_cm": [1623, 2042, 3374, 3607, 3659, 3819], "bonded_neighbours_Å": {"H81": "O80 0.98", "O82": "H84 0.97, Si53 1.66", "O85": "H86 0.96, H87 0.97", "H86": "O85 0.96", "H87": "O85 0.97"}, "hirshfeld_charges_e": {"H81": 0.12, "O82": -0.27, "O85": -0.25, "H86": 0.16, "H87": 0.14}, "gap_eV": {"r²SCAN+rVV10": 1.66, "HSE06-D3(BJ)": 2.05}, "dipole_e_Å": 0.0}, {"state": "the path's start", "is": "a minimum", "energy_eV": -0.27, "lengths_Å": {"Si53–O85": 3.56, "Ge45–H86": 4.41, "O85–H86": 0.96, "Si53–Ge45": 2.39}}, {"state": "the saddle", "is": "a saddle", "energy_eV": 0.6, "lengths_Å": {"Si53–O85": 1.81, "Ge45–H86": 2.33, "O85–H86": 0.98, "Si53–Ge45": 3.14}, "angles_deg": {"H86–O85–Si53": 112, "Ge45–Si53–O85": 70, "O85–H86–Ge45": 129, "Si53–Ge45–H86": 49}, "stiff_vibrations_per_cm": [1473, 2049, 3126, 3364, 3678, 3792], "bonded_neighbours_Å": {"Ge45": "Si37 2.40, Si40 2.48, Ge52 2.48", "Si53": "O82 1.62, O80 1.65, O85 1.81, Ge46 2.38", "O85": "H86 0.98, H87 1.00, Si53 1.81", "H86": "O85 0.98"}, "hirshfeld_charges_e": {"Ge45": -0.1, "Si53": 0.39, "O85": -0.12, "H86": 0.14}, "gap_eV": {"r²SCAN+rVV10": 1.33, "HSE06-D3(BJ)": 1.68}, "dipole_e_Å": 0.0}, {"state": "the path's end", "is": "a minimum", "energy_eV": -0.77, "lengths_Å": {"Si53–O85": 1.64, "Ge45–H86": 1.54, "O85–H86": 2.42, "Si53–Ge45": 3.83}, "stiff_vibrations_per_cm": [2036, 2093, 3688, 3707, 3802], "bonded_neighbours_Å": {"Ge45": "H86 1.54, Si37 2.38, Si40 2.43, Ge52 2.43", "Si53": "O82 1.63, O85 1.64, O80 1.64, Ge46 2.39", "O85": "H87 0.97, Si53 1.64", "H86": "Ge45 1.54"}, "hirshfeld_charges_e": {"Ge45": 0.05, "Si53": 0.42, "O85": -0.28, "H86": -0.07}, "gap_eV": {"r²SCAN+rVV10": 1.75, "HSE06-D3(BJ)": 2.14}, "dipole_e_Å": -0.06}]}, "structures": {"about": "Positions in Å of the reacting groups and the atoms that hold them, with the vacuum along +z. The minima and saddles are r²SCAN+rVV10's. The slab is periodic in its plane, so two bonded atoms may be printed a cell apart.", "the path's start": "Si37 8.34 5.58 12.45; Si40 11.09 2.74 12.59; Ge45 9.66 4.20 13.92; Ge46 12.38 6.96 13.90; Ge52 7.76 3.34 15.21; Si53 11.13 5.50 15.28; O80 12.22 4.40 15.89; O82 10.50 6.17 16.63; O85 10.59 2.31 16.79; H86 11.06 1.56 17.17; H87 11.28 2.97 16.62", "the saddle": "Si37 8.33 5.56 12.45; Si40 11.04 2.81 12.58; Ge45 9.79 4.43 13.98; Ge46 12.43 6.95 13.98; Ge52 7.85 3.39 15.13; Si53 11.87 5.73 15.95; O80 13.30 5.70 16.76; O82 10.75 6.30 16.97; O85 11.80 3.94 16.21; H86 11.22 3.49 15.56; H87 12.66 3.45 16.34", "the path's end": "Si37 8.25 5.57 12.35; Si40 11.11 2.78 12.58; Ge45 9.58 4.22 13.78; Ge46 12.47 6.94 14.05; Ge52 7.79 3.36 15.18; Si53 12.21 5.75 16.11; O80 13.72 5.74 16.76; O82 11.25 6.56 17.15; O85 11.85 4.15 15.97; H86 10.31 5.34 14.54; H87 12.43 3.58 16.50"}, "run_times": ["relaxations with the learned potential PET-MAD and D3(BJ), 2 runs (81 to 84 atoms): 58 to 287 s each on 8 vCPUs (AMD EPYC).", "search for the lowest product with the learned potential PET-MAD and D3(BJ), 2 runs (84 to 87 atoms): 286 to 287 s each on 16 vCPUs (AMD EPYC).", "search for the step's paths with the learned potential PET-MAD and D3(BJ) (87 atoms): 2,815 s on 16 vCPUs (AMD EPYC).", "starts for a second search with the learned potential PET-MAD and D3(BJ) (87 atoms): 427 s on 8 vCPUs (AMD EPYC).", "searches for saddles and their ends with a learned potential, and not DFT (87 atoms): 61 s on one shared H100.", "single points on a second search's paths with the learned potential PET-MAD and D3(BJ) (87 atoms): 101 s on 4 vCPUs (AMD EPYC).", "first guesses at the step's saddles with the learned potential PET-MAD and D3(BJ) (87 atoms): 331 s on 16 vCPUs (AMD EPYC).", "relaxations with a learned potential, and not DFT (87 atoms): 47 s on one shared H100.", "checks of the proposed structures with the learned potential PET-MAD and D3(BJ) (87 atoms): 35 s on 8 vCPUs (Intel Xeon).", "single points of a molecule or a capped cluster in HSE06-D3(BJ), ωB97M-V, r²SCAN+rVV10, in a triple-zeta basis, in PySCF, 4 runs (22 to 25 atoms): 164 to 212 s each on 16 vCPUs (AMD EPYC).", "single points of a molecule or a capped cluster in HSE06-D3(BJ), ωB97M-V, r²SCAN+rVV10, in a triple-zeta basis, in PySCF (3 atoms): 12 s on 8 vCPUs (AMD EPYC)."]}